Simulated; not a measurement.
{"formula": "UGeO4", "space_group": "I4_1/a", "property": "magnetic ordering temperature, exchange couplings and magnons", "method": {"name": "r²SCAN+U (U = 1 eV on uranium) fit to collinear orders' energies, with a classical Monte Carlo", "program": "The DFT code and UppASD 6.0.2", "known_error": "Our tests had too few crystals with such spins to give its error."}, "notes": ["These values belong to the calculated collinear order, which may well not be the real one, and another order would have others.", "The couplings are from the energies of collinear orders, with the relaxed crystal held. 13 runs were made, in cells of up to 24 atoms. The k-meshes have 32 to 75 points. The order's distortion, which is averaged out of the structure, is left out of these runs too. It lowers the calculated order, so the model can understate that order's stability and its ordering temperature.", "The Curie–Weiss temperature is much rougher than an ordering temperature, and can have the wrong sign where couplings compete.", "With the same couplings, quantum spins S would have mean-field and Curie–Weiss temperatures (S + 1)/S times as large as these classical ones.", "With a U the couplings and magnons may still be too strong. Classical spins order too low, which can hide that in the temperature.", "The remaining notes are on the crystal's structure and ground state.", "The ground state's moments on uranium are the spins alone, without the orbital moments that spin–orbit coupling brings. The real moments on uranium, and their order, may be quite different, or they may vanish.", "In our tests on UO₂, CeO₂ and CeF₃, the gap in r²SCAN+U was about 1 to 3 eV too narrow (against the measured gaps in Chen and Kaltsoyannis, J. Phys. Chem. C 126, 11426, 2022; Lukens et al., Chemical Science, 2023; and Itoh et al., Journal of Luminescence, 2009).", "With spin–orbit coupling a gap in r²SCAN+U is usually too narrow, so it needn't be nearer the real one than the gap without.", "r²SCAN+U can choose the wrong magnetic order, or give one to a crystal that really has none."], "caution": "Some of these results are doubtful; see the notes after them.", "structure": {"origin_choice": 2, "cell": {"a": 5.095, "c": 11.318}, "sites": [["U", "4a", 0, 0.25, 0.125], ["Ge", "4b", 0, 0.25, 0.625], ["O", "16f", 0.157, 0.0057, 0.2962]], "relaxed_in": "r²SCAN+U (U = 1 eV on uranium)", "starting_structure": "a calculated one from the Materials Project"}, "values": {"neel_temperature_K": null}, "ground_state": {"method": "r²SCAN+U", "program": "dft", "energy_above_hull_meV_per_atom": 9, "magnetic_order": "antiferromagnetic"}, "notes_on_the_results": {"notes": ["The fit is too poor for any of the figures below to be given as a value. Such a misfit comes from couplings of more than two spins, from orbitals that are filled differently in different orders, or from longer couplings than could be fitted.", "They are fitted to E = −Σ J e·e over pairs of unit vectors, so a positive J favours parallel spins. There are 5 couplings, out to 7.2 Å, which take in those of longer bonds. Of the couplings, 4 are too small to tell from none, and taken as none. The fit has no separate term for one bond within that reach. The fit misses the energies by 0.26 meV per spin, where those energies span 4.2 meV per spin. The spins are U 2.0 μB, by the orders' net moments. Spin–orbit coupling is left out, and the functional describes the f moments of U badly, so what follows may be far from the truth.", "The chief couplings in meV, each with the first atom's number of such neighbours and how their spins lie: U–U +0.94 (4 at 3.81 Å, 25% opposed).", "All of one atom's couplings add up to: U +1.88 meV. In such a sum each counts as positive where it favours this order. In the model, parallel spins lie 0.94 meV per spin below this order, with the structure held.", "Cooled in UppASD, the model ends in another collinear order, 0.94 meV per spin below this order. That gain is 50.0% of the cooled state's energy. In that state the U–U pairs at 3.81 Å that are opposed in this order have a mean cosine of +1.00.", "In a classical Monte Carlo (UppASD) the cooled state orders at 9.2 K, against 15 K in mean field. That state isn't the collinear order that was calculated. The Curie–Weiss temperature is +15 K.", "The remaining notes are on the crystal's structure and ground state.", "An order of the f orbitals strains the crystal by up to 0.5% and shifts atoms by up to 0.04 Å, which is averaged out in the structure that is given."]}, "run_times": {"this_property": ["r²SCAN+U single point, 10 runs (24 atoms, spin-polarised): from 92 s (40 k-points) to 17 min (32 k-points) on 16 vCPUs (AMD EPYC), summing to 69 min.", "r²SCAN+U single point, 3 runs (spin-polarised): from 2.9 min (12 atoms, 75 k-points) to 35 min (24 atoms, 32 k-points) on 4 vCPUs (AMD EPYC), summing to 45 min.", "r²SCAN+U single point, with its SCF unconverged, 4 runs (24 atoms, 32 k-points, spin-polarised): 8.3 to 9.3 min each on 4 vCPUs (AMD EPYC), summing to 36 min.", "UppASD, classical Heisenberg Monte Carlo temperature scan with the model's ground state (4 spins and 8 couplings per cell, supercells of some thousands of spins): 20 s on 16 vCPUs (Intel Xeon).", "Together these used 24 vCPU-hours."]}}